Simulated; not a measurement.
{"title": "Hydrogen abstraction by a radical, on α-cristobalite SiO₂(101) with 4.9 single silanols per nm²: first Hf(NEtMe)₄ binds at O–H and loses NEtMe as HNEtMe; and in this step the radical O takes a hydrogen from the grafted group's NEtMe", "sort": "hydrogen abstraction by a radical", "process": "Steps of this sort occur in a plasma's half-cycle of atomic layer deposition. These molecules and this surface are one of many combinations that were calculated for comparison, and need not be a working process.", "equation": "O–Hf(NEtMe)₃* + O → O–Hf(NEtMe)₂(NMeCHMe)* + OH", "notation": "A star marks what is bound to the surface. The atoms before a grafted atom count the surface's hydrogens that its ligands have taken, and it may be bonded to more. NEtMe is ethylmethylamido.", "surface": "α-cristobalite SiO₂(101) with 4.9 single silanols per nm², carrying the product of O–H* + Hf(NEtMe)₄ → O–Hf(NEtMe)₃* + HNEtMe. Its Hf atom is bonded to one O and one OH of the face's own", "molecules": ["Hf(NEtMe)₄, tetrakis(ethylmethylamido)hafnium (TEMAH)", "O, oxygen atom"], "series": [{"series": "on several surfaces: first Hf(NEtMe)₄ binds at X–H and loses NEtMe as HNEtMe; and in this step the radical O takes a hydrogen from the grafted group's NEtMe", "what_changes": "the surface", "here": "α-cristobalite SiO₂(101) with 4.9 single silanols per nm²"}, {"series": "on α-cristobalite SiO₂(101) with 4.9 single silanols per nm²: first M(NEtMe)₄ binds at O–H and loses NEtMe as HNEtMe; and in this step the radical O takes a hydrogen from the grafted group's NEtMe", "what_changes": "the central atom M", "here": "Hf"}, {"series": "on α-cristobalite SiO₂(101) with 4.9 single silanols per nm²: first HfL₄ binds at O–H and loses L as HL; and in this step the radical O takes a hydrogen from the grafted group's L", "what_changes": "the ligand L", "here": "NEtMe"}, {"series": "on α-cristobalite SiO₂(101) with 4.9 single silanols per nm²: first Hf(NEtMe)₄ binds at O–H and loses NEtMe as HNEtMe; and in this step the radical R takes a hydrogen from the grafted group's NEtMe", "what_changes": "the radical R", "here": "O"}], "method": {"slab": "The slab was cut from the bulk crystal, with two sheets of tetrahedra. Its lowest layers are held at the bulk's places, and their cut bonds are capped with H. Its top was annealed with the learned potential PET-MAD-S 1.6, and r²SCAN+rVV10 then chose among several forms. The cell has r²SCAN+rVV10's own lattice constants. For this record DFT relaxed all but the 40 held atoms of the slab's 148 (HfSi₃₂C₉H₃₉N₃O₆₄), in a periodic cell of 12.86 by 12.86 Å at 99° (1.63 nm²) that is 27.5 Å high.", "dft": "Plane-wave PAW DFT in our DFT code, with a cutoff of 540 eV (around which the plane waves fade out), the Γ point alone, Gaussian smearing of 0.01 eV and a dipole correction. Each gas is one molecule in a box, at the same cutoff. Structures were converged on r²SCAN+rVV10's own forces, to 0.03 eV/Å unless a doubt says otherwise, by our optimiser, in which a learned potential only chooses the next point. Each energy is then a single point with a search for lower electronic states, magnetic ones included. The values in HSE06-D3(BJ), rev-vdW-DF2, RPBE and ωB97M-V are such single points on r²SCAN+rVV10's structures, and not those methods' own minima or saddles. RPBE has no dispersion term, so can put a state that dispersion binds, as it does a large adsorbed molecule, far too high.", "search": "The radical was set down by rule at the 2 most open sites, and the path was sought in DFT from there. A wider search, with a learned potential, gave no path that DFT followed without other bonds changing. Another path, or another reaction altogether, may exist.", "zero_point_terms": "They are harmonic, from the vibrations of 9 atoms at and around the reacting bonds, with all the others held. Each is for r²SCAN+rVV10's own states, and needn't suit a method whose value is between others.", "warnings": "The optimiser's points go through the program's interface for dynamics, which can warn of a trajectory's energy whenever the search jumps to an unrelated structure. A real change of electronic state at a given structure shows against its single point, and is then listed as a doubt."}, "known_errors": ["This sort of step hasn't been checked against measurements. Where 17 of our saddles' energies from the gas were set against experiments, mostly for small molecules on silicon and metals, r²SCAN+rVV10 was off by 0.38 eV on average (70% of their mean size), and too low in 16. On the same structures the error was 0.30 eV (55%) in rev-vdW-DF2, 0.28 eV (51%) in RPBE.", "On our structures, mostly of non-metals, VASP's single points repeated 133 of r²SCAN+rVV10's barriers to 0.008 eV on average (1% of their mean size), and 159 reaction energies to 0.012 eV (1%). A finer k-mesh moved such values by under 0.01 eV on average (under 1%), and by 0.17 eV at most.", "Energies are electronic ones, extrapolated to no smearing, with no zero-point, thermal or entropy terms and no spin–orbit coupling. They hold for this slab and coverage, and the slab's size wasn't varied for this case."], "reacting_bonds": {"where_the_product's_search_began": "from a CH₂ bonded to one C and one N", "bonds_to_form": ["O149–H133"], "bonds_to_break": ["C126–H133"]}, "outcome": "No path for this step was found, so the barrier is unknown. One search ended thus: “What was to leave only moved into another bond.” The product is the lowest that a separate search with the potential found, relaxed by DFT.", "values": [{"quantity": "barrier", "definition": "No path was found.", "eV": null}, {"quantity": "reaction energy", "definition": "The energy of the products apart less that of the reactants apart. It's negative where the step releases energy.", "eV": {"r²SCAN+rVV10": -0.76, "HSE06-D3(BJ)": -0.59, "rev-vdW-DF2": -0.8, "RPBE": -0.83, "ωB97M-V": -0.49}, "agreement": "The slab's 4 methods with dispersion agree on the sign, and span 0.31 eV, or 41% of r²SCAN+rVV10's value. RPBE, without dispersion, has the same sign as r²SCAN+rVV10.", "zero_point_term_to_add_eV": {"r²SCAN+rVV10": -0.13}}], "states": {"about": "All of these are r²SCAN+rVV10's, unless a key names another method. An atom's number is its place in the cell, and a bonded neighbour is any atom within about 1.3 times the sum of the covalent radii, which at a saddle can be a mere contact. Stiff vibrations are the harmonic ones above 1300 cm⁻¹, of the atoms around the reacting bonds alone. Atoms' moments are Hirshfeld's. A slab's gap and edges are those of the whole thin slab at its k-points, surface states and underside included, so they aren't the material's own. Where a molecule has no bound empty level, its LUMO is a state of its box. The dipole is the whole cell's, and is positive where its positive end is on top.", "in_order": [{"state": "the surface before the step", "is": "a minimum", "lengths_Å": {"C126–H133": 1.1}, "bonded_neighbours_Å": {"C126": "H132 1.09, H133 1.10, N127 1.46, C125 1.52", "H133": "C126 1.10"}, "bader_charges_e": {"C126": 0.4, "H133": -0.03}, "gap_eV": {"r²SCAN+rVV10": 3.57, "HSE06-D3(BJ)": 4.36}, "band_edges_from_the_vacuum_eV": {"r²SCAN+rVV10": {"highest_filled": -4.76, "lowest_empty": -1.2}, "HSE06-D3(BJ)": {"highest_filled": -5.38, "lowest_empty": -1.02}}, "dipole_e_Å": 0.29}, {"state": "the arriving gas", "is": "an atom of O", "bonded_neighbours_Å": {"O149": "none"}, "bader_charges_e": {"O149": 0.0}, "moments_muB": {"molecule": 2.0, "O149": 2.0}}, {"state": "the surface after the step", "is": "a minimum", "stiff_vibrations_per_cm": [1388, 1428, 1465, 1485, 2912, 3029, 3093, 3162], "bonded_neighbours_Å": {"C126": "H132 1.08, N127 1.38, C125 1.49"}, "bader_charges_e": {"C126": 0.37}, "moments_muB": {"cell": 1.0, "C126": 0.49, "Hf112": 0.12, "N127": 0.12}, "gap_eV": {"r²SCAN+rVV10": 1.59, "HSE06-D3(BJ)": 2.16}, "band_edges_from_the_vacuum_eV": {"r²SCAN+rVV10": {"highest_filled": -2.79, "lowest_empty": -1.2}, "HSE06-D3(BJ)": {"highest_filled": -3.19, "lowest_empty": -1.03}}, "dipole_e_Å": 0.38}, {"state": "the leaving gas", "is": "a molecule of HO", "lengths_Å": {"O149–H133": 0.97}, "stiff_vibrations_per_cm": [3715], "bonded_neighbours_Å": {"H133": "O149 0.97", "O149": "H133 0.97"}, "bader_charges_e": {"H133": 0.56, "O149": -0.56}, "moments_muB": {"molecule": 1.0, "O149": 0.96}, "homo_lumo_gap_eV": {"r²SCAN+rVV10": 2.34, "HSE06-D3(BJ)": 4.1}}]}, "structures": {"about": "Positions in Å of the reacting groups and the atoms that hold them, with the vacuum along +z. The slab is periodic in its plane, so two bonded atoms may be printed a cell apart. The minima and saddles are r²SCAN+rVV10's.", "the surface before the step": "C125 -1.52 11.07 15.73; C126 -0.51 12.18 16.02; N127 0.74 11.72 16.61; H132 -0.27 12.68 15.07; H133 -0.97 12.94 16.67", "the surface after the step": "C125 -1.96 11.75 16.20; C126 -0.60 12.12 15.71; N127 0.56 11.81 16.39; H132 -0.47 12.27 14.65"}, "run_times": ["search for the lowest product with the learned potential PET-MAD and D3(BJ), 2 runs (149 to 161 atoms): 466 to 1,077 s each on 16 vCPUs (AMD EPYC, Intel Xeon).", "first guesses at the step's saddles with the learned potential PET-MAD and D3(BJ) (161 atoms): 890 s on 16 vCPUs (AMD EPYC).", "relaxations with a learned potential, and not DFT (148 atoms): 71 s on one shared H100.", "checks of the proposed structures with the learned potential PET-MAD and D3(BJ) (161 atoms): 67 s on 8 vCPUs (Intel Xeon).", "r²SCAN+rVV10 relaxation in our DFT code, with the learned potential PET-MAD choosing the steps, 16 runs (112 to 148 atoms): 32 to 670 s each on 16 vCPUs (AMD EPYC, Intel Xeon).", "r²SCAN+rVV10 single point in our DFT code, with a search for lower electronic states, 16 runs (112 to 148 atoms): 43 to 194 s each on 16 vCPUs (AMD EPYC, Intel Xeon).", "r²SCAN+rVV10 relaxation of a molecule in our DFT code, with the learned potential PET-MAD choosing the steps (49 atoms): 60 s on 16 vCPUs (AMD EPYC).", "r²SCAN+rVV10 single point of a molecule in our DFT code, with a search for lower electronic states (49 atoms): 68 s on 16 vCPUs (AMD EPYC).", "r²SCAN+rVV10 relaxation of a molecule in our DFT code, with the learned potential PET-MAD choosing the steps, 2 runs (1 to 2 atoms): 26 to 128 s each on 8 vCPUs (AMD EPYC, Intel Xeon).", "r²SCAN+rVV10 single point of a molecule in our DFT code, with a search for lower electronic states, 2 runs (1 to 2 atoms): 25 to 116 s each on 8 vCPUs (AMD EPYC, Intel Xeon).", "r²SCAN+rVV10 search for saddles and their ends in our DFT code, with the learned potential PET-MAD choosing the steps (149 atoms): 22,215 s on 16 vCPUs (AMD EPYC).", "rev-vdW-DF2 single point of a molecule in our DFT code, with a search for lower electronic states, 2 runs (1 to 2 atoms): 21 to 55 s each on 8 vCPUs (AMD EPYC, Intel Xeon).", "RPBE single point of a molecule in our DFT code, with a search for lower electronic states, 2 runs (1 to 2 atoms): 10 to 17 s each on 8 vCPUs (AMD EPYC, Intel Xeon).", "HSE06-D3(BJ) single point of a molecule in our DFT code, with a search for lower electronic states, 2 runs (1 to 2 atoms): 10 to 17 s each on 8 vCPUs (AMD EPYC, Intel Xeon).", "ωB97M-V single point of a molecule in our DFT code, with a search for lower electronic states, 2 runs (1 to 2 atoms): 20 to 54 s each on 8 vCPUs (AMD EPYC, Intel Xeon).", "rev-vdW-DF2 single point in our DFT code, with a search for lower electronic states, 4 runs (147 to 148 atoms): 75 to 118 s each on 16 vCPUs (AMD EPYC, Intel Xeon).", "RPBE single point in our DFT code, with a search for lower electronic states, 4 runs (147 to 148 atoms): 48 to 112 s each on 16 vCPUs (AMD EPYC, Intel Xeon).", "HSE06-D3(BJ) single point in our DFT code, with a search for lower electronic states, 4 runs (147 to 148 atoms): 13 to 20 s each on one H200.", "ωB97M-V single point in our DFT code, with a search for lower electronic states, 4 runs (147 to 148 atoms): 29 to 35 s each on one H200.", "r²SCAN+rVV10 force constants by finite differences in our DFT code, 4 runs (147 to 148 atoms): 590 to 1,170 s each on 16 vCPUs (AMD EPYC).", "r²SCAN+rVV10 force constants by finite differences in our DFT code, 2 runs (1 to 2 atoms): 32 to 172 s each on 8 vCPUs (AMD EPYC, Intel Xeon).", "search for the step's paths with the learned potential PET-MAD and D3(BJ) (149 atoms): 11,957 s on 16 vCPUs (AMD EPYC)."]}